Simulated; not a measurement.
{"formula": "NaWO3", "space_group": "Pm-3m", "property": "magnetic ground state among collinear orders", "method": {"name": "r²SCAN+U (U = 3 eV on W)", "program": "dft", "known_error": "On oxides and halides with a U in our tests, it told rightly whether a magnet has a net moment or is an antiferromagnet in 158 of 184, missed measured ordered moments by 0.3 μB on average, and gave an order to 10 of 11 that really have none. Its competing phases and elements may have used any of our builds. Put on one zero, their energies agreed within 0.13 meV per atom in nine of ten, but about one magnetic run in fifty ended in another state."}, "notes": ["The moments are spins alone, and a site's is that within a sphere whose radius is about 0.4 of its atom's shortest bond. That holds only a third to three quarters of a 4d or 5d ion's spin.", "The values with spin–orbit coupling rest on a further run, with no atom moved and the spins started along c. All the others leave it out.", "The magnetic orders were compared without spin–orbit coupling, which is strong on W, and can change which is lowest.", "A U can give moments to a compound with one d electron that really has none, as it does the metal SrVO₃, and VO₂, whose ions really pair."], "caution": "Some of these results are doubtful; see the notes after them.", "structure": {"cell": {"a": 3.886}, "sites": [["Na", "1a", 0, 0, 0], ["W", "1b", 0.5, 0.5, 0.5], ["O", "3c", 0, 0.5, 0.5]], "relaxed_in": "r²SCAN+U (U = 3 eV on W)", "starting_structure": "a calculated one from the Materials Project"}, "values": {"magnetic_order": "antiferromagnetic", "kind_of_order_is_decided_in_this_method": true, "net_moment_μB_per_formula_unit": 0.0, "site_moments_μB": {"W": [0.32, -0.32], "O": [0.05, -0.05, 0.0]}, "with_spin_orbit": {"sizes_of_spin_moments_μB": {"W": 0.27}}, "without_it_on_the_same_k_points": {"sizes_of_spin_moments_μB": {"W": 0.33}}, "list_of_orders": [{"order": "parallel spins (0.5 μB on W)", "energy_meV_per_magnetic_atom": 0}, {"order": "the ground state's order (spins opposed in half of the W–W pairs at 3.89 Å)", "energy_meV_per_magnetic_atom": 5.8}, {"order": "spins opposed in 1/3 of the W–W pairs at 3.89 Å", "energy_meV_per_magnetic_atom": 6.1}, {"order": "spins opposed in 2/3 of the W–W pairs at 3.89 Å", "energy_meV_per_magnetic_atom": 17.5}]}, "ground_state": {"method": "r²SCAN+U", "program": "dft", "energy_above_hull_meV_per_atom": 23}, "notes_on_the_results": {"notes": ["By their coarse meshes of k-points, the list's energies can be several meV off.", "In r²SCAN the crystal comes out with no moments instead.", "The lowest calculated mixture of competing phases rests on the fitted energy of W, with which that metal's compounds are usually off by 0.1 eV for each of its atoms, and seldom by over 0.3. Alloys and other metal-rich compounds of W are left out in r²SCAN+U, and one of them might lower the mixture.", "Spins are opposed in half of the W–W pairs at 3.89 Å and in half at 5.50 Å. The spins form (111) layers 2.2 Å apart, two up and two down. The pairs that O bridges at over 140° are W–O–W at 3.89 Å (180°), half opposed.", "This is the lowest state found from six collinear starts. The list's distances and energies, per W, are from rougher runs with fewer k-points, on the structure relaxed from parallel spins. With the two compared states relaxed and with the full k-points, this state lies 11.1 meV per W below parallel spins. The list leaves out the state without moments, which lies at +34.", "The electrons with a U may settle in several states, and this is the lowest that a search found in this cell.", "The crystal comes out as a metal with its U, which suits insulators: a U favours moments, and an order of charges or orbitals that would open a gap can be missed."]}}